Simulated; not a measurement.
{"formula": "CaPdF6", "space_group": "P-31c", "property": "large polarons", "method": {"name": "r²SCAN, by Fröhlich's model and Feynman's solution of it, from the band masses, the Born charges and the vibrations at Γ", "program": "dft", "known_error": "In our tests on six simple semiconductors and halides, the electrons' coupling lay within 20% of the value that follows from measurements in five (listed by Devreese, arXiv:cond-mat/0004497) and was half of it in CuCl (whose measured phonon we took from memory), and holes, edges of d or f bands and compounds of Pb, Bi or Po weren't tested."}, "notes": ["Masses are in electron masses, at the polar phonons' energy from each band edge, and α is the Fröhlich coupling. The model leaves out short-range forces, which can trap a carrier whatever its α.", "The remaining notes are on the crystal's structure and ground state.", "In our tests on compounds of Rh, Ir, Pd, Pt or Au with oxygen or a halogen, the gap in r²SCAN was typically 30 to 50% narrower than HSE06's, which may itself be too wide."], "structure": {"cell": {"a": 5.138, "c": 9.857}, "sites": [["Ca", "2c", "1/3", "2/3", 0.25], ["Pd", "2b", 0, 0, 0], ["F", "12i", 0.0085, 0.3055, 0.6139]], "relaxed_in": "r²SCAN", "starting_structure": "a calculated one from the Alexandria database"}, "values": {"electron_frohlich_coupling": 8.51, "electron_polaron_binding_meV": null, "electron_polaron_mass_m_e": null, "hole_frohlich_coupling": 8.63, "hole_polaron_binding_meV": null, "hole_polaron_mass_m_e": null, "mean_longitudinal_polar_phonon_meV": 50}, "ground_state": {"method": "r²SCAN", "program": "dft", "energy_above_hull_meV_per_atom": 0, "magnetic_order": "none"}, "notes_on_the_results": {"notes": ["ε∞ is 2.57 and ε₀ is 5.15, and 1/ε∞ − 1/ε₀, as a mean over directions, is 0.194. The longitudinal polar modes that screen most lie between 26 and 82 meV. One mean stands for them only roughly.", "Electrons, at M: the conductivity mass is 6.4, and α uses ⟨√m⟩² = 6.7. Summed over the polar modes, α is 8.51, and with a mean phonon of 50 meV the length √(ħ/2mω) is 3.4 Å. The polaron is bound by 527 meV, and its mass is 480. With the band's anisotropy, the coupling adds to the polaron's mass, to first order, as α = 11.67 would in a round band. By direction and band, the masses run from about 2.1 to 21 or more, so one mass stands for them only roughly. The polaron's binding and mass count as no value, since so strongly coupled a carrier may well trap itself and hop, which a large polaron's model doesn't describe. Many carriers would lie further from the edge than the band was followed, so the conductivity mass and the polaron's mass are rough.", "Holes, at M: the conductivity mass is 5.9, and α uses ⟨√m⟩² = 6.9. Summed over the polar modes, α is 8.63, and with a mean phonon of 50 meV the length √(ħ/2mω) is 3.3 Å. The polaron is bound by 537 meV, and its mass is 610. With the band's anisotropy, the coupling adds to the polaron's mass, to first order, as α = 12.02 would in a round band. By direction and band, the masses run from about 2.7 to 47 or more, so one mass stands for them only roughly. The polaron's binding and mass count as no value, since so strongly coupled a carrier may well trap itself and hop, which a large polaron's model doesn't describe. Many carriers would lie further from the edge than the band was followed, so the conductivity mass and the polaron's mass are rough.", "Each band within 0.12 eV of an edge is calculated out to 0.4 Å⁻¹ from it, and interpolated smoothly between the calculated directions. The conductivity mass is from the carriers' mean squared speed in those bands, by Boltzmann's weights. Their kT is set to two fifths of the phonons' energy, so that a parabolic band's current would be carried at that energy.", "For the coupling and the range of masses, a band is taken as a parabola in each direction, which understates α and the polaron's mass where it flattens further out. Where it doesn't reach the phonons' energy, the parabola is fitted where it comes nearest to that, and is rough. In the coupling, a split-off band counts by its Boltzmann factor at 300 K, or is left out if it's over 0.04 eV away and flat in some direction. A polaron's mass is the conductivity mass times the factor that Feynman's whole solution gives for the ellipsoid that best fits its band."]}, "run_times": {"this_property": ["r²SCAN DFPT Γ-point phonons, permittivity and Born charges with their ground state (16 atoms, 75 k-points, further k-points of its own for the field's response): 43 s on 16 vCPUs (Intel Xeon).", "r²SCAN single point with band energies (16 atoms, 48 k-points, bands at 98 k-points): 14 s on 16 vCPUs (Intel Xeon).", "Together these used 15 vCPU-minutes."]}}